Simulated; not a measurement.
{"formula": "Ba8Au3Si43", "space_group": "R32", "property": "orbital make-up of the electronic states", "method": {"name": "r²SCAN, with Löwdin's projections of the states", "program": "our DFT code", "known_error": "In our tests on 61 crystals, our DFT code and VASP agreed within 0.05 eV on a centre and 1 point on a share nine times in ten, but another choice of orbitals often changes a share by 10 to 60% of itself, and typically moves a centre by 0.1 eV, or by 0.3 for an early metal's d and 0.7 for a metal's p."}, "notes": ["Our DFT code projects the states on free atoms' orbitals, made orthogonal by Löwdin's method, and our own script averages over energy, so counts and shares are approximate.", "A shell's centre is the mean energy of the middle 80% of its filled states, over all its element's atoms, and its marks are the means around their 10% and 90% points. Its count includes its share of the bonds, so a formally empty shell has one too.", "Energies are from the Fermi level, and states are counted down to −12 eV, or −17 for Ba 5p and Si 3p. A shell may have gaps between its marks, so its centre is a mean and needn't be a level. Weight in a distant band can pull a mark far out, and the centre too.", "Densities of states are of both spins, and are converged to about 5%, except beside narrow peaks and in dips. Those at the Fermi level are averaged over about 0.1 eV, so beside a steep edge they take in its tail.", "The rest of the states lies in shells that aren't named, such as most elements' outer s, or in no orbital, as between the atoms. Most metals' empty p shells aren't projected on, so their neighbours' counts and shares take in part of that weight.", "The empty d shell of Ba is projected on for the shares, and not for the counts.", "The d shell of Ba is wide enough to take in part of the neighbours' states, so its weight at the Fermi level can be too high.", "These states are calculated without spin–orbit coupling, which would split Au 5d and Ba 5p."], "values": {"filled_shells": {"Ba 5p": {"electrons_per_atom": 6.0, "centre_eV": -14.57, "lower_mark_eV": -14.8, "upper_mark_eV": -13.1}, "Au 5d": {"electrons_per_atom": 9.6, "centre_eV": -5.81, "lower_mark_eV": -7.0, "upper_mark_eV": -3.8}, "Si 3p": {"electrons_per_atom": 3.0, "centre_eV": -4.47, "lower_mark_eV": -9.4, "upper_mark_eV": -1.7}}, "states_at_the_fermi_level_per_eV_per_atom": 0.37, "mean_states_per_eV_per_atom_in_ranges_from_the_fermi_level": {"−1.5 to 0 eV": 0.19, "−0.3 to 0 eV": 0.24, "0 to 0.3 eV": 0.43, "0 to 1.5 eV": 0.52}, "shares_at_the_fermi_level_percent": {"Si 3p": 56, "Ba 5d": 22, "Au 5d": 1, "the rest": 21}, "states_at_the_fermi_level_per_eV_per_atom_of_its_element": {"Ba 5d": 0.56, "Au 5d": 0.042, "Si 3p": 0.26}}, "structure": {"cell": {"a": 14.726, "c": 18.016}, "sites": [["Ba", "6c", 0, 0, 0.2496], ["Ba", "9d", 0.2382, 0, 0], ["Ba", "9e", 0.7381, 0, 0.5], ["Au", "9d", 0.7511, 0, 0], ["Si", "6c", 0, 0, 0.0666], ["Si", "6c", 0, 0, 0.4357], ["Si", "9e", 0.2508, 0, 0.5], ["Si", "18f", 0.021, 0.858, 0.1096], ["Si", "18f", 0.0241, 0.1649, 0.6074], ["Si", "18f", 0.0626, 0.2436, 0.1891], ["Si", "18f", 0.0625, 0.8193, 0.6861], ["Si", "18f", 0.0866, 0.5424, 0.4766], ["Si", "18f", 0.0871, 0.5437, 0.9801]], "relaxed_in": "r²SCAN", "starting_structure": "a calculated one from the Materials Project"}, "ground_state": {"method": "r²SCAN", "program": "our DFT code", "energy_above_hull_meV_per_atom": 25, "magnetic_order": "none"}, "notes_on_the_results": {"notes": ["Within 1.5 eV of the Fermi level the density of states, per eV and atom and averaged over about 0.1 eV, is highest (0.63) at the upper end of that range. Within 1.5 eV of the Fermi level it is lowest (0.011) at −0.75 eV."]}, "run_times": {"this_property": ["Our DFT code, r²SCAN single point with density of states, 2 runs (54 atoms, 4×4×4 k-mesh, 7×7×7 k-mesh for the density of states): 6.9 to 7.3 min each on 16 vCPUs (Intel Xeon).", "Of these, the runs added for the analysis of the shells (methods run: r²SCAN) used 1.9 vCPU-hours.", "Of these, the runs added for the analysis of the Fermi level (methods run: r²SCAN) used 1.8 vCPU-hours.", "A calculation may also rest on runs that weren't added for it."]}}